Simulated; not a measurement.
{"series": "Water molecules in amorphous In–Ga–Zn oxides in which Zn is 5/6 of the cations", "what_changes": "how much of the rest is Ga, in place of In, and the rate of cooling where the members' names differ in it", "about": "These values are gathered from the members' own records, and the series may have further members that aren't given here. A pair of members is compared in the methods that have both. The methods disagree on it if two put it in opposite orders, each by more than any stated margin, and it's otherwise too close to tell if one is within that margin. Signs are counted likewise. A percentage is null where the mean size is within the margin. Agreement between methods doesn't show that they're right.", "quantities": [{"quantity": "the mean over sites of the formation energy at charge 0, as two hydroxyls, in eV", "methods_and_checks": ["Plane-wave PAW DFT in our DFT code, in periodic amorphous cells of about 72 metal atoms that a learned potential quenched and r²SCAN relaxed. r²SCAN found the structures, and the hybrids are single points there. DD-PBE0 has 1/ε∞ of exact exchange, and HISS is a double range-separated hybrid. Each site is an O that was chosen beside its cell's widest void. \"HSE06, relaxed\" is no single point, but has each structure converged again in HSE06. At each charge DFT relaxed starting structures about the site. Where a first round of those gave a form of the wanted sort, with an even number of electrons, a learned potential proposed more. The lowest form of that sort was taken, which needn't be the lowest in the cell. Where hops were searched, it then settled, step by step, into any lower minimum that it reaches with its charge kept, either over less than 0.2 eV or, if that minimum is no hop away, by a way no higher than its lowest hop. The film wasn't annealed about it. Only the neutral molecule was searched, whole or split into two hydroxyls. For those, each H in turn was also tried on every O within 6 Å of the chosen one, so they needn't be neighbours. The first starts lay within about 3.5 Å of the chosen O, and were followed wherever they relaxed to. No dispersion correction was added, which would lower a molecule's energy in the film. Its turning and rattling are treated as harmonic vibrations, which is crude in a wide void. A formation energy counts from the free molecule at rest. A site that has no such form, as one that traps nothing, has no value. Two sites that lead to one form count once. The methods share their sites, so they can agree on a difference that is only the sites' scatter. At 30 sites of ten such defects in three compositions, r²SCAN's search was repeated with up to twice the starts and other random shakes. Of their 55 forms, 51 kept their energy within 0.05 eV. The other four differed by 0.3 to 0.5 eV (20 to 35% of r²SCAN's mean gap), two each way, so a search can miss a lower form. In cells four times as large, relaxed again in r²SCAN at the lower cutoff and with no new search, 55 formation energies moved by 0.13 eV, and 39 levels by 0.12 (root mean squares; both about 9% of that gap). Those of charged added O, of two holes and of two trapped electrons moved by up to 0.5. At the same structures, 16 r²SCAN levels differed in VASP by 0.04 eV, and 47 formation energies by 0.08 (root mean squares; 3 and 6% of that gap). No energy or level of this defect in an amorphous film was compared with a measurement, so those and their trends with composition are unchecked. In crystals, the enthalpies of making Zn(OH)₂, GaOOH and In(OH)₃ from their metals' oxides and water vapour were compared with measured ones, at 298 K and with r²SCAN's harmonic modes. HSE06's were 20% off (0.14 eV for each H₂O; a root mean square), within our bar of 0.2 eV, DD-PBE0's 19%, HISS's 18% and r²SCAN's 6%. HSE06's changes between metals were off by 97% of the measured changes (0.2 eV), which misses our bar of 50%, mostly as it binds GaOOH's water too weakly. The other hybrids' were about as far off, and r²SCAN's by 25%."], "members": [{"member": "In:Ga:Zn = 1:0:5, cooled at 30 K/ps", "note": "Over 6 of 6 sites, with a standard error of about 0.24.", "r²SCAN": -1.22, "HSE06": -0.97, "DD-PBE0": -0.99, "HISS": -1.26, "HSE06, relaxed": -0.97}, {"member": "In:Ga:Zn = 0:1:5, cooled at 30 K/ps", "note": "Over 7 of 7 sites, with a standard error of about 0.12.", "r²SCAN": -1.57, "HSE06": -1.3, "DD-PBE0": -1.34, "HISS": -1.45, "HSE06, relaxed": -1.29}], "agreement": {"margin": 0.34, "all methods": {"on_each_member's_sign": {"agree": 2, "disagree": 0}, "on_each_pair's_order": {"agree": 0, "disagree": 0, "too_close_to_tell": 1}}, "HSE06 against r²SCAN": {"on_each_member's_sign": {"agree": 2, "disagree": 0}, "on_each_pair's_order": {"agree": 0, "disagree": 0, "too_close_to_tell": 1}, "mean_difference": 0.26, "mean_absolute_difference_as_percent_of_the_mean_size": 18.6, "mean_absolute_difference_in_changes_between_members_as_percent_of_their_mean_size": 5.7}, "DD-PBE0 against r²SCAN": {"on_each_member's_sign": {"agree": 2, "disagree": 0}, "on_each_pair's_order": {"agree": 1, "disagree": 0}, "mean_difference": 0.23, "mean_absolute_difference_as_percent_of_the_mean_size": 16.5, "mean_absolute_difference_in_changes_between_members_as_percent_of_their_mean_size": 0.0}, "HISS against r²SCAN": {"on_each_member's_sign": {"agree": 2, "disagree": 0}, "on_each_pair's_order": {"agree": 0, "disagree": 0, "too_close_to_tell": 1}, "mean_difference": 0.04, "mean_absolute_difference_as_percent_of_the_mean_size": 5.7, "mean_absolute_difference_in_changes_between_members_as_percent_of_their_mean_size": 45.7}, "HSE06, relaxed against r²SCAN": {"on_each_member's_sign": {"agree": 2, "disagree": 0}, "on_each_pair's_order": {"agree": 0, "disagree": 0, "too_close_to_tell": 1}, "mean_difference": 0.265, "mean_absolute_difference_as_percent_of_the_mean_size": 19.0, "mean_absolute_difference_in_changes_between_members_as_percent_of_their_mean_size": 8.6}}}, {"quantity": "the mean over sites of the formation energy at charge 0, as a whole molecule, in eV", "methods_and_checks": ["Plane-wave PAW DFT in our DFT code, in periodic amorphous cells of about 72 metal atoms that a learned potential quenched and r²SCAN relaxed. r²SCAN found the structures, and the hybrids are single points there. DD-PBE0 has 1/ε∞ of exact exchange, and HISS is a double range-separated hybrid. Each site is an O that was chosen beside its cell's widest void. \"HSE06, relaxed\" is no single point, but has each structure converged again in HSE06. At each charge DFT relaxed starting structures about the site. Where a first round of those gave a form of the wanted sort, with an even number of electrons, a learned potential proposed more. The lowest form of that sort was taken, which needn't be the lowest in the cell. Where hops were searched, it then settled, step by step, into any lower minimum that it reaches with its charge kept, either over less than 0.2 eV or, if that minimum is no hop away, by a way no higher than its lowest hop. The film wasn't annealed about it. Only the neutral molecule was searched, whole or split into two hydroxyls. For those, each H in turn was also tried on every O within 6 Å of the chosen one, so they needn't be neighbours. The first starts lay within about 3.5 Å of the chosen O, and were followed wherever they relaxed to. No dispersion correction was added, which would lower a molecule's energy in the film. Its turning and rattling are treated as harmonic vibrations, which is crude in a wide void. A formation energy counts from the free molecule at rest. A site that has no such form, as one that traps nothing, has no value. Two sites that lead to one form count once. The methods share their sites, so they can agree on a difference that is only the sites' scatter. At 30 sites of ten such defects in three compositions, r²SCAN's search was repeated with up to twice the starts and other random shakes. Of their 55 forms, 51 kept their energy within 0.05 eV. The other four differed by 0.3 to 0.5 eV (20 to 35% of r²SCAN's mean gap), two each way, so a search can miss a lower form. In cells four times as large, relaxed again in r²SCAN at the lower cutoff and with no new search, 55 formation energies moved by 0.13 eV, and 39 levels by 0.12 (root mean squares; both about 9% of that gap). Those of charged added O, of two holes and of two trapped electrons moved by up to 0.5. At the same structures, 16 r²SCAN levels differed in VASP by 0.04 eV, and 47 formation energies by 0.08 (root mean squares; 3 and 6% of that gap). No energy or level of this defect in an amorphous film was compared with a measurement, so those and their trends with composition are unchecked. In crystals, the enthalpies of making Zn(OH)₂, GaOOH and In(OH)₃ from their metals' oxides and water vapour were compared with measured ones, at 298 K and with r²SCAN's harmonic modes. HSE06's were 20% off (0.14 eV for each H₂O; a root mean square), within our bar of 0.2 eV, DD-PBE0's 19%, HISS's 18% and r²SCAN's 6%. HSE06's changes between metals were off by 97% of the measured changes (0.2 eV), which misses our bar of 50%, mostly as it binds GaOOH's water too weakly. The other hybrids' were about as far off, and r²SCAN's by 25%."], "members": [{"member": "In:Ga:Zn = 1:0:5, cooled at 30 K/ps", "note": "Over 5 of 6 sites, with a standard error of about 0.29.", "r²SCAN": -0.3, "HSE06": -0.03, "DD-PBE0": -0.05, "HISS": -0.24, "HSE06, relaxed": -0.03}, {"member": "In:Ga:Zn = 0:1:5, cooled at 30 K/ps", "note": "Over 6 of 7 sites, with a standard error of about 0.11.", "r²SCAN": -0.88, "HSE06": -0.56, "DD-PBE0": -0.59, "HISS": -0.66, "HSE06, relaxed": -0.56}], "agreement": {"margin": 0.41, "all methods": {"on_each_member's_sign": {"agree": 1, "disagree": 0, "too_close_to_tell": 1}, "on_each_pair's_order": {"agree": 1, "disagree": 0}}, "HSE06 against r²SCAN": {"on_each_member's_sign": {"agree": 1, "disagree": 0, "too_close_to_tell": 1}, "on_each_pair's_order": {"agree": 1, "disagree": 0}, "mean_difference": 0.295, "mean_absolute_difference_as_percent_of_the_mean_size": 50.0, "mean_absolute_difference_in_changes_between_members_as_percent_of_their_mean_size": 8.6}, "DD-PBE0 against r²SCAN": {"on_each_member's_sign": {"agree": 1, "disagree": 0, "too_close_to_tell": 1}, "on_each_pair's_order": {"agree": 1, "disagree": 0}, "mean_difference": 0.27, "mean_absolute_difference_as_percent_of_the_mean_size": 45.8, "mean_absolute_difference_in_changes_between_members_as_percent_of_their_mean_size": 6.9}, "HISS against r²SCAN": {"on_each_member's_sign": {"agree": 1, "disagree": 0, "too_close_to_tell": 1}, "on_each_pair's_order": {"agree": 1, "disagree": 0}, "mean_difference": 0.14, "mean_absolute_difference_as_percent_of_the_mean_size": 23.7, "mean_absolute_difference_in_changes_between_members_as_percent_of_their_mean_size": 27.6}, "HSE06, relaxed against r²SCAN": {"on_each_member's_sign": {"agree": 1, "disagree": 0, "too_close_to_tell": 1}, "on_each_pair's_order": {"agree": 1, "disagree": 0}, "mean_difference": 0.295, "mean_absolute_difference_as_percent_of_the_mean_size": 50.0, "mean_absolute_difference_in_changes_between_members_as_percent_of_their_mean_size": 8.6}}}, {"quantity": "the mean over sites of the energy of the lowest two hydroxyls over the lowest whole molecule's, in eV", "methods_and_checks": ["Plane-wave PAW DFT in our DFT code, in periodic amorphous cells of about 72 metal atoms that a learned potential quenched and r²SCAN relaxed. r²SCAN found the structures, and the hybrids are single points there. DD-PBE0 has 1/ε∞ of exact exchange, and HISS is a double range-separated hybrid. Each site is an O that was chosen beside its cell's widest void. \"HSE06, relaxed\" is no single point, but has each structure converged again in HSE06. At each charge DFT relaxed starting structures about the site. Where a first round of those gave a form of the wanted sort, with an even number of electrons, a learned potential proposed more. The lowest form of that sort was taken, which needn't be the lowest in the cell. Where hops were searched, it then settled, step by step, into any lower minimum that it reaches with its charge kept, either over less than 0.2 eV or, if that minimum is no hop away, by a way no higher than its lowest hop. The film wasn't annealed about it. Only the neutral molecule was searched, whole or split into two hydroxyls. For those, each H in turn was also tried on every O within 6 Å of the chosen one, so they needn't be neighbours. The first starts lay within about 3.5 Å of the chosen O, and were followed wherever they relaxed to. No dispersion correction was added, which would lower a molecule's energy in the film. Its turning and rattling are treated as harmonic vibrations, which is crude in a wide void. A formation energy counts from the free molecule at rest. A site that has no such form, as one that traps nothing, has no value. Two sites that lead to one form count once. The methods share their sites, so they can agree on a difference that is only the sites' scatter. At 30 sites of ten such defects in three compositions, r²SCAN's search was repeated with up to twice the starts and other random shakes. Of their 55 forms, 51 kept their energy within 0.05 eV. The other four differed by 0.3 to 0.5 eV (20 to 35% of r²SCAN's mean gap), two each way, so a search can miss a lower form. In cells four times as large, relaxed again in r²SCAN at the lower cutoff and with no new search, 55 formation energies moved by 0.13 eV, and 39 levels by 0.12 (root mean squares; both about 9% of that gap). Those of charged added O, of two holes and of two trapped electrons moved by up to 0.5. At the same structures, 16 r²SCAN levels differed in VASP by 0.04 eV, and 47 formation energies by 0.08 (root mean squares; 3 and 6% of that gap). No energy or level of this defect in an amorphous film was compared with a measurement, so those and their trends with composition are unchecked. In crystals, the enthalpies of making Zn(OH)₂, GaOOH and In(OH)₃ from their metals' oxides and water vapour were compared with measured ones, at 298 K and with r²SCAN's harmonic modes. HSE06's were 20% off (0.14 eV for each H₂O; a root mean square), within our bar of 0.2 eV, DD-PBE0's 19%, HISS's 18% and r²SCAN's 6%. HSE06's changes between metals were off by 97% of the measured changes (0.2 eV), which misses our bar of 50%, mostly as it binds GaOOH's water too weakly. The other hybrids' were about as far off, and r²SCAN's by 25%."], "members": [{"member": "In:Ga:Zn = 1:0:5, cooled at 30 K/ps", "note": "Over 5 of 6 sites, with a standard error of about 0.06.", "r²SCAN": -0.89, "HSE06": -0.92, "DD-PBE0": -0.93, "HISS": -1.01, "HSE06, relaxed": -0.92}, {"member": "In:Ga:Zn = 0:1:5, cooled at 30 K/ps", "note": "Over 6 of 7 sites, with a standard error of about 0.21.", "r²SCAN": -0.68, "HSE06": -0.72, "DD-PBE0": -0.74, "HISS": -0.77, "HSE06, relaxed": -0.72}], "agreement": {"margin": 0.3, "all methods": {"on_each_member's_sign": {"agree": 2, "disagree": 0}, "on_each_pair's_order": {"agree": 0, "disagree": 0, "too_close_to_tell": 1}}, "HSE06 against r²SCAN": {"on_each_member's_sign": {"agree": 2, "disagree": 0}, "on_each_pair's_order": {"agree": 0, "disagree": 0, "too_close_to_tell": 1}, "mean_difference": -0.035, "mean_absolute_difference_as_percent_of_the_mean_size": 4.5, "mean_absolute_difference_in_changes_between_members_as_percent_of_their_mean_size": null}, "DD-PBE0 against r²SCAN": {"on_each_member's_sign": {"agree": 2, "disagree": 0}, "on_each_pair's_order": {"agree": 0, "disagree": 0, "too_close_to_tell": 1}, "mean_difference": -0.05, "mean_absolute_difference_as_percent_of_the_mean_size": 6.4, "mean_absolute_difference_in_changes_between_members_as_percent_of_their_mean_size": null}, "HISS against r²SCAN": {"on_each_member's_sign": {"agree": 2, "disagree": 0}, "on_each_pair's_order": {"agree": 0, "disagree": 0, "too_close_to_tell": 1}, "mean_difference": -0.105, "mean_absolute_difference_as_percent_of_the_mean_size": 13.4, "mean_absolute_difference_in_changes_between_members_as_percent_of_their_mean_size": null}, "HSE06, relaxed against r²SCAN": {"on_each_member's_sign": {"agree": 2, "disagree": 0}, "on_each_pair's_order": {"agree": 0, "disagree": 0, "too_close_to_tell": 1}, "mean_difference": -0.035, "mean_absolute_difference_as_percent_of_the_mean_size": 4.5, "mean_absolute_difference_in_changes_between_members_as_percent_of_their_mean_size": null}}}]}